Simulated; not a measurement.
{"formula": "VCrIr2", "space_group": "P4/mmm", "property": "altermagnetism and spin splitting", "method": {"name": "r²SCAN", "program": "dft", "known_error": "Its classing of a given order agreed with a second analysis for all 137 antiferromagnets in our tests, so it is as sure as the calculated order and structure."}, "notes": ["The values leave out spin–orbit coupling.", "The remaining notes are on the crystal's structure and ground state.", "r²SCAN puts the magnetic metals Cr, Fe and Co too low in energy beside many of their compounds, so one that has been made can seem unstable, most of all where that element is among its competing phases.", "r²SCAN can give a metal moments that are too large, or that the real one lacks, and can choose the wrong order."], "values": {"is_altermagnet": false, "largest_spin_moment_within_a_sphere_μB": 2.55}, "structure": {"cell": {"a": 3.884, "c": 3.609}, "sites": [["V", "1a", 0, 0, 0], ["Cr", "1c", 0.5, 0.5, 0], ["Ir", "2e", 0, 0.5, 0.5]], "relaxed_in": "r²SCAN", "starting_structure": "a calculated one from the Alexandria database"}, "ground_state": {"method": "r²SCAN", "program": "dft", "energy_above_hull_meV_per_atom": 18, "magnetic_order": "antiferromagnetic"}, "notes_on_the_results": {"notes": ["In the calculated order, spins are opposed in all of the Cr–Cr pairs at 3.61 Å and in all at 3.88 Å. The real crystal's pattern can be another.", "It isn't an altermagnet, since a translation takes one spin's atoms to the other's, which makes the two spins' bands the same at every k-point. None of the orders that were searched is one."]}}